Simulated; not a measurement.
{"property": "core-level binding energies and their shifts (XPS)", "surface": "bare Ge(100), with buckled dimers (p(2×2))", "species": "AlMe2Cl (chlorodimethylaluminium), adsorbed whole. Its Al is bonded to 1 Ge of the surface; its Cl is bonded to 1 Ge of the surface.", "structure_from": "r²SCAN+rVV10 in our DFT code relaxed it, after a search with a learned potential. It's the lowest structure found in which the adsorbate stays whole, but the search also met a lower product of a reaction. In that functional it lies at -1.53 eV from the clean slab and the free adsorbate.", "series": ["Core levels after adsorption of the methylaluminium chlorides on bare Ge(100), with buckled dimers (p(2×2)), changing the number of Cl", "Core levels after adsorption of compounds of Al on bare Ge(100), with buckled dimers (p(2×2)), changing the ligands", "Core levels after adsorption of AlMe2Cl on the bare (100) faces of group IV, changing the crystal", "Core levels after adsorption of AlMe2Cl on Ge(100), changing how the surface is ended"], "slab": "The slab was cut from the bulk crystal, with 7 atomic layers and an H-capped back. The lowest 2 layers and their H are held. Here its cell has 56 Ge, 22 H, Al, 2 C and Cl in all, on 1.28 nm², which makes 0.78 of the added species per nm². The p(2×2) buckling stands in for the real face's closely related c(4×2).", "definition": "A binding energy is the energy that takes one electron out of that atom's core shell, with the other electrons relaxed and the nuclei held, as in the main line of an X-ray photoelectron spectrum (XPS). It counts from the clean face's vacuum level, with the substrate's own lines held where they are on the clean face, as spectra are aligned in practice. A measured spectrum counts from the sample's Fermi level, and so lies several eV lower, so it's the distances between the lines here, the substrate's included, that compare with one. A shift is this line less the other, so that a positive one is a higher binding energy. Its initial-state part is the change in the depth of the shell's Kohn–Sham level without a hole, and its final-state part is the rest, which is negative where the hole is better screened. Satellites, multiplets and vibrations are left out.", "method": "Plane-wave PAW DFT in VASP 6.6.1, in r²SCAN, HSE06 and PBEsol, all on that one structure, with a cutoff of 450 eV, real-space projectors, Gaussian smearing of 0.05 eV, a shifted 2×2 mesh, and the Coulomb kernel cut off across the vacuum. The PAW files are Ge_d, H, Al_GW, C and Cl_GW. Each energy is the difference of two self-consistent total energies, with and without the hole (ΔSCF). The hole is spherical and has no spin, and the rest of the core is frozen. The runs have no spin. The electron leaves the slab. Our own classical correction turns the thin slab, with a hole in every cell, into a thick solid with one hole. It treats the hole as a charge in a layered dielectric (after Komsa and Pasquarello, Phys. Rev. Lett. 110, 095505, 2013), whose permittivity is the slab's own answer to a field in r²SCAN. With a hole the bands' fillings are held, with few or no empty bands, so VASP's warnings of too few bands and of their order are expected. The energy is minimised until a step gains under 3 meV, or for at most 16 steps (twice, if those still gain over 30), in PBEsol from the ground state's orbitals, and then in each other functional from the last one's. That aims at the state which grows out of the ground state, though where the hole pulls an empty level down, electrons can drift into it. Ge's 3d shell is in the valence, so a hole in its 3p shell stands in for one in 3d. HSE06 took one point of that mesh, plus r²SCAN's change from there to the whole mesh. Charges are Bader's, from critic2, and count the hole's own. They're only a rough guide to a shift, since a hole makes its atom's basin swell, and the border between two atoms of one element moves easily. So a species' gain of Bader electrons overstates what the hole draws from the slab, most of all where its atom is bonded to the surface. A bond here is a distance within about 0.4 Å of the sum of two covalent radii.", "scale": "The calculation gives only differences, so each functional is made to match one measured line of each element, which no shift depends on: Al 2p3/2 at 72.7 eV from the Fermi level in aluminium (as given by Preobrajenski et al., 2021), with HSE06 made to match r²SCAN on AlCl3 gas instead; Cl 2p3/2 at 207.39 eV in HCl gas (as given by Beach, 1985); C 1s at 290.84 eV in CH4 gas (as given by Wang and Chong, 2025); Ge 3d5/2 at 36.85 eV in GeH4 gas (our estimate from the unresolved doublet's 36.9 eV in Perry and Jolly, 1973, on a later calibration). ", "known_errors": "Our lab check was on bare and ended faces of Si, Ge, diamond and SiC, small organic molecules on Si and Ge, and bare III–V faces. r²SCAN missed 31 measured shifts between two lines of one element in one sample by 0.12 eV on average, or 25% of their mean size (HSE06 by 0.12 eV and PBEsol by 0.14 eV), and by 0.6 at most, and had the right sign in 24 of the 25 of 0.2 eV or more. It missed 6 distances between lines of unlike elements by 0.17 eV on average, or 0.06% (HSE06 by 0.16 eV and PBEsol by 0.24 eV), and by 0.3 at most. In a change of those from one species or surface to another it missed by 0.23 eV, or 25% of the changes' mean size. That met our own marks. It had no case like this one, with such a species on this sort of substrate, so these values' errors may be larger. The scale of Al is set in a metallic crystal, and carries over to other materials less well. On such scales r²SCAN's binding energies of gases were off from measurements by -0.1 to +0.1 eV for Sn, -1.2 to -0.3 eV for Ti, -1.1 to -0.3 eV for Cr, +0.3 to +0.4 eV for Fe and +0.2 to +0.9 eV for Co (at most 0.3%), and no other element was tested. A distance between such a line and another element's has that error too, and shifts between like compounds should be surer. On the molecules by which we chose the PAW files, r²SCAN's shifts differed on average from those of all-electron PySCF, whose whole core relaxes, by 0.15 eV for Al (6%; 6 molecules; 0.09 eV in the final-state part alone), 0.09 eV for Cl (3%; 7 molecules; 0.03 eV in the final-state part alone), 0.05 eV for C (1%; 10 molecules; 0.03 eV in the final-state part alone) and 0.04 eV for Ge (1%; 5 molecules; 0.10 eV in the final-state part alone). In tests on a few insulators and semiconductors, a line moved by 0.03 eV on average and 0.16 at most with the holes twice as far apart, at the same coverage (21 holes, in PBEsol); by 0.03 eV on average and 0.10 at most with a thicker slab (9 holes, in PBEsol); by 0.01 eV on average and 0.08 at most with a finer k-mesh (15 holes, in PBEsol); by 0.03 eV on average and 0.13 at most with a cutoff of 600 eV and exact projectors (9 holes, in r²SCAN). No shift of a surface species from a free molecule was checked against measurements, and such a one also has the error of the face's vacuum level. The lines are for this coverage, and include the field of the species in the other cells. In three PBEsol tests outside metals, a quarter of the coverage moved a line by 0.14 to 0.37 eV, or 14 to 27% of the species' change to the vacuum level. A line also depends on its structure: bonds 0.02 Å shorter moved one molecule's Hf 4f by 0.22 eV.", "substrate": {"about": "Its own lines are of a hole on one atom near the clean slab's middle, which is only 4 Å under its outermost atoms, moved by their initial-state shifts to the mean of that element's atoms there.", "binding_energy_eV": {"Ge 3d5/2": {"r²SCAN": 33.8, "HSE06": 33.82, "PBEsol": 33.82}}, "standard_deviation_of_those_atoms'_levels_in_r²SCAN_eV": {"Ge": 0.07}, "electronic_permittivity_in_the_slab's_middle_in_r²SCAN": 15.1, "change_of_the_vacuum_level_from_the_clean_face's_in_r²SCAN_eV": 0.1}, "lines": [{"line": "Al 2p3/2", "atom": "Al1", "which_is": "Al in AlMe2Cl, bonded to 2 C and Cl, and to Ge of the surface", "atoms_like_it_with_itself": 1, "bond_lengths_ang": {"C": [1.95, 1.96], "Cl": [2.37], "surface Ge": [2.56]}, "height_over_the_clean_face's_outermost_heavy_atom_ang": 1.9, "binding_energy_eV": {"r²SCAN": 77.68, "HSE06": 77.6, "PBEsol": 77.58}, "shifts": [{"from": "free AlMe2Cl's Al bonded to 2 C and Cl", "eV": {"r²SCAN": -2.77, "HSE06": -2.83, "PBEsol": -2.78}, "initial-state_part_in_r²SCAN_eV": -0.35, "final-state_part_in_r²SCAN_eV": -2.42}], "in_r²SCAN": {"bader_charge_without_and_with_the_hole_e": [2.2, 1.83], "species'_gain_of_bader_electrons_with_the_hole": 0.77, "correction_for_the_hole's_images_already_included_eV": 2.6}}, {"line": "Cl 2p3/2", "atom": "Cl2", "which_is": "Cl in AlMe2Cl, bonded to Al, and to Ge of the surface", "atoms_like_it_with_itself": 1, "bond_lengths_ang": {"Al": [2.37], "surface Ge": [2.42]}, "height_over_the_clean_face's_outermost_heavy_atom_ang": 1.5, "binding_energy_eV": {"r²SCAN": 203.83, "HSE06": 203.77, "PBEsol": 203.78}, "shifts": [{"from": "free AlMe2Cl's Cl bonded to Al", "eV": {"r²SCAN": -1.52, "HSE06": -1.56, "PBEsol": -1.59}, "initial-state_part_in_r²SCAN_eV": 1.01, "final-state_part_in_r²SCAN_eV": -2.53}], "in_r²SCAN": {"bader_charge_without_and_with_the_hole_e": [-0.71, -0.04], "species'_gain_of_bader_electrons_with_the_hole": 0.29, "correction_for_the_hole's_images_already_included_eV": 2.51}}, {"line": "C 1s", "atom": "C3", "which_is": "C in AlMe2Cl, bonded to 3 H and Al", "atoms_like_it_with_itself": 2, "bond_lengths_ang": {"H": [1.09, 1.09, 1.09], "Al": [1.95]}, "height_over_the_clean_face's_outermost_heavy_atom_ang": 3.5, "binding_energy_eV": {"r²SCAN": 288.06, "HSE06": 288.05, "PBEsol": 288.14}, "shifts": [{"from": "free AlMe2Cl's C bonded to 3 H and Al", "eV": {"r²SCAN": -1.85, "HSE06": -1.89, "PBEsol": -1.86}, "initial-state_part_in_r²SCAN_eV": -0.34, "final-state_part_in_r²SCAN_eV": -1.51}], "in_r²SCAN": {"bader_charge_without_and_with_the_hole_e": [-0.77, -1.36], "species'_gain_of_bader_electrons_with_the_hole": 0.21, "range_of_the_like_atoms'_initial-state_shifts_from_this_one_eV": [0.0, 0.2], "correction_for_the_hole's_images_already_included_eV": 3.02}}, {"line": "Ge 3d5/2", "atom": "Ge4", "which_is": "surface Ge bonded to 3 Ge, and to Cl of the species", "atoms_like_it_with_itself": 1, "bond_lengths_ang": {"Ge": [2.45, 2.49, 2.58], "species Cl": [2.42]}, "height_over_the_clean_face's_outermost_heavy_atom_ang": -0.6, "binding_energy_eV": {"r²SCAN": 34.16, "HSE06": 34.24, "PBEsol": 34.13}, "shifts": [{"from": "the substrate's own line", "eV": {"r²SCAN": 0.36, "HSE06": 0.42, "PBEsol": 0.31}, "initial-state_part_in_r²SCAN_eV": 0.26, "final-state_part_in_r²SCAN_eV": 0.1}], "in_r²SCAN": {"bader_charge_without_and_with_the_hole_e": [0.26, 0.03], "correction_for_the_hole's_images_already_included_eV": 2.25}}, {"line": "Ge 3d5/2", "atom": "Ge5", "which_is": "surface Ge bonded to 3 Ge, and to Al of the species", "atoms_like_it_with_itself": 1, "bond_lengths_ang": {"Ge": [2.47, 2.48, 2.49], "species Al": [2.56]}, "height_over_the_clean_face's_outermost_heavy_atom_ang": -0.3, "binding_energy_eV": {"r²SCAN": 33.51, "HSE06": 33.57, "PBEsol": 33.55}, "shifts": [{"from": "the substrate's own line", "eV": {"r²SCAN": -0.29, "HSE06": -0.25, "PBEsol": -0.27}, "initial-state_part_in_r²SCAN_eV": -0.32, "final-state_part_in_r²SCAN_eV": 0.03}], "in_r²SCAN": {"bader_charge_without_and_with_the_hole_e": [-0.37, -0.59], "correction_for_the_hole's_images_already_included_eV": 2.25}}], "agreement_of_the_functionals": {"shifts_whose_sign_they_agree_on": 5, "shifts_whose_sign_they_disagree_on": 0, "their_mean_span": "0.06 eV, or 5% of the shifts' mean size"}, "clean_face's_top_atoms'_binding_energies_in_r²SCAN_eV": ["Ge bonded to 3 Ge, 0.0 Å deep: 33.29", "Ge bonded to 4 Ge, 1.6 Å deep: 33.65", "Ge bonded to 3 Ge, 0.8 Å deep: 33.86"], "structure": {"about": "In Å, with z along the outward normal. The atoms with lines are numbered, and the rest of the species and the slab's nearest atoms follow.", "cell_ang": [[11.313, 0.0, 0.0], [0.0, 11.313, 0.0], [0.0, 0.0, 24.0]], "atoms": ["Al1 0.00 0.00 0.00", "Cl2 -1.53 -1.77 -0.35", "C3 0.97 -0.54 1.60", "Ge4 -1.19 -2.91 -2.45", "Ge5 1.40 -0.05 -2.15", "H 1.76 0.18 1.85", "H 1.45 -1.52 1.47", "H 0.31 -0.61 2.46", "C -1.09 1.62 -0.20", "H -0.48 2.52 -0.12", "H -1.88 1.68 0.56", "H -1.58 1.62 -1.18", "Ge -0.32 -0.97 -3.66", "Ge 2.36 1.81 -3.47", "Ge -3.28 -3.88 -3.41", "Ge 3.16 -1.72 -2.72", "Ge 0.55 -4.71 -1.81", "Ge -3.43 -9.42 -3.49", "Ge -2.55 -7.29 -2.67", "Ge -1.89 -5.14 -5.02", "Ge 0.98 -2.37 -5.15"]}, "run_times": ["the ground state of a slab in VASP, in PBEsol and then r²SCAN, with its answer to a field (82 atoms): 943 s on 16 vCPUs (Intel Xeon).", "the ground state of a slab in VASP, in PBEsol and then r²SCAN and then HSE06 (82 atoms): 2,414 s on 16 vCPUs (AMD EPYC).", "a core hole of a slab in VASP, in PBEsol and then r²SCAN, 5 runs (82 atoms): 593 to 752 s each on 16 vCPUs (AMD EPYC, Intel Xeon).", "a core hole of a slab in VASP, in PBEsol and then r²SCAN and then HSE06, 5 runs (82 atoms): 1,476 to 2,133 s each on 16 vCPUs (AMD EPYC)."]}